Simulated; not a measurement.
{"title": "The resistivity that dilute Cl adds to ScSi", "method": "Plane-wave PAW DFT in our DFT code, at 570 eV with a Fermi–Dirac smearing of 0.1 eV. In a small cell of 64 sites, r²SCAN relaxed each defect from one or more shaken starts with no symmetry, and the lowest end was searched for lower electronic and magnetic states in each functional but LAK, which is run without spin, and only where r²SCAN finds no moment. A moment that gains under 0.01 eV is dropped. That form, and up to two within 0.2 eV of it, were then relaxed with their symmetry held in a large cell of 192 sites at the crystal's own lattice, which chose between them. The resistivity is that of a lone defect in the infinite metal, to all orders in the large cell's self-consistent potential (on 3×3×3 k-points), and is averaged over its equivalent sites and orientations. One at.% is one defect for each 100 of the crystal's atoms. PBEsol, RPBE and LAK take the same structure, scaled to their own volume of the crystal. It's the cold, dilute limit, with no phonons, clusters or Kondo effect, and with no spin–orbit coupling unless that is named.", "our tests": "In our r²SCAN tests on about ten symmetric defects in six good metals, a denser mesh or a smearing of 0.04 eV changed the resistivity by at most 2%, and a cell of half the size by at most 4% (or 5% for one very weak scatterer). On 28 impurities' places, about twice as many fresh starts of the same kinds found nothing lower by more than about 0.01 eV, but other kinds of start often did. The functionals' spread is no bound on the error. Every guest between the sites also had a separate search, which began with it in a host atom's place. That found a lower form for about one in twelve, all in compounds, and their records give that form or tell of it. About half of all the guests between the sites also had a wider search in VASP, which led to a form lower than ours for about 4% of them, so some of the rest probably have one too. Where H, B, C, N, O, F, P, S, Cl or Ar stands for a host atom, it was also searched from farther off that site. That found a lower form or pair at about one site in five, as their records say. Other guests had that search only in a few roomy hosts. About 600 of the searched sites also had a wider search in VASP, which led to a still lower form or pair at about 4% of them, so some of the rest probably have one too.", "lab check": "This method passed its lab check on elemental metals. The main method differed from the measured residual resistivities of 67 solutes and vacancies, in 12 elemental metals, by 30% on average, where our limit for passing is 35%. The 6 vacancies were off by a factor of 1.6 on average (5 too high), and the 12 solutes in cobalt by a factor of 1.6 on average (11 too low). The worst was a magnetic solute, too low by a factor of 4.9 in r²SCAN, but within a quarter in three other functionals. The main method differed from 6 less certain values, among them Ru's only two, by a factor of 2.3 on average. We found no measurement for Rh, Ir or a compound.", "host": {"formula": "ScSi", "structure": "CrB type", "space group": "Cmcm (63)", "a, b and c in r²SCAN, Å": [3.99, 9.893, 3.665]}, "defects": [{"defect": "Cl between the sites", "the added resistivity in the dilute limit, in µΩ·cm per at.%, as a mean over directions": {"r²SCAN": 33.2, "PBEsol": 32.5, "RPBE": 33.2, "LAK": 31.7}, "the methods' range, as % of their mean": 5, "that resistivity along each axis, in r²SCAN": {"a": 51.0, "b": 39.5, "c": 9.22}, "that resistivity from the small cell, in r²SCAN": {"relaxed": 32.9}, "the relaxed defect, in r²SCAN": {"nearest atoms' distances from it, Å (and those of their sites in the perfect crystal)": ["2 Sc at 2.38 (2.20)", "2 Sc at 2.38 (2.23)", "2 Si at 2.59 (2.37)", "2 Si at 2.88 (2.72)"], "largest move of a host atom, Å": 0.22, "swelling of the crystal at a fixed number of sites, Å³, from the stress": 21.7, "Bader charge, e": -1.03, "host atoms' median Bader charges, e": {"Sc": 1.47, "Si": -1.47}}, "search": {"starts": 4, "of which ended in this form": 4}}, {"defect": "Cl bound to a vacancy on the Sc site", "the added resistivity in the dilute limit, in µΩ·cm per at.%, as a mean over directions": {"r²SCAN": 52.2, "PBEsol": 49.4, "RPBE": 52.0, "LAK": 52.7}, "the methods' range, as % of their mean": 6, "that resistivity along each axis, in r²SCAN": {"a": 75.5, "b": 66.9, "c": 14.4}, "that resistivity from the small cell, in r²SCAN": {"relaxed": 51.2, "with the host's atoms left on their sites": 51.2}, "the relaxed defect, in r²SCAN": {"nearest atoms' distances from it, Å (and those of their sites in the perfect crystal)": ["1 Si at 2.23 (1.70)"], "largest move of a host atom, Å": 0.54, "distance from the site's middle, Å": 1.08, "swelling of the crystal at a fixed number of sites, Å³, from the stress": 7.5, "Bader charge, e": -0.9, "host atoms' median Bader charges, e": {"Sc": 1.47, "Si": -1.47}}, "search": {"starts": 2, "of which ended in this form": 2}}, {"defect": "Cl bound to a vacancy on the Si site", "the added resistivity in the dilute limit, in µΩ·cm per at.%, as a mean over directions": {"r²SCAN": 35.6, "PBEsol": 33.9, "RPBE": 34.1, "LAK": 35.1}, "the methods' range, as % of their mean": 5, "that resistivity along each axis, in r²SCAN": {"a": 49.3, "b": 47.0, "c": 10.6}, "that resistivity from the small cell, in r²SCAN": {"relaxed": 35.4, "with the host's atoms left on their sites": 34.0}, "the relaxed defect, in r²SCAN": {"nearest atoms' distances from it, Å (and those of their sites in the perfect crystal)": ["1 Sc at 2.34 (2.04)", "4 Sc at 2.66 (2.71)"], "largest move of a host atom, Å": 0.31, "distance from the site's middle, Å": 0.74, "swelling of the crystal at a fixed number of sites, Å³, from the stress": 6.8, "Bader charge, e": -1.0, "host atoms' median Bader charges, e": {"Sc": 1.47, "Si": -1.47}}, "search": {"starts": 2, "of which ended in this form": 2}}], "where it sits": {"about": "Each place's energy over the lowest one's, in eV, with any host atom that it replaces returned to the crystal. Vibrations are left out, and this doesn't say how much dissolves. The energies depend on the host's chemical potentials, and are given at the two outer bounds, where one of its own point defects costs nothing. A compound that forms a second phase first can stop an eV or more short of either. A functional is left out if those defects lack it, or if in it they would form by themselves. A place that is lowest at both bounds is lowest at any composition, and otherwise these don't settle it.", "at the bound that is rich in Sc": {"between the sites": {"r²SCAN": 3.61, "PBEsol": 3.23, "RPBE": 3.31}, "bound to a vacancy on the Sc site": {"r²SCAN": 6.3, "PBEsol": 6.14, "RPBE": 5.74}, "bound to a vacancy on the Si site": {"r²SCAN": 0.0, "PBEsol": 0.0, "RPBE": 0.0}}, "at the bound that is rich in Si": {"between the sites": {"r²SCAN": 0.89, "PBEsol": 0.5, "RPBE": 0.82}, "bound to a vacancy on the Sc site": {"r²SCAN": 0.0, "PBEsol": 0.0, "RPBE": 0.0}, "bound to a vacancy on the Si site": {"r²SCAN": 0.87, "PBEsol": 0.67, "RPBE": 0.77}}, "halfway between those": {"between the sites": {"r²SCAN": 1.81, "PBEsol": 1.53, "RPBE": 1.68}, "bound to a vacancy on the Sc site": {"r²SCAN": 2.71, "PBEsol": 2.73, "RPBE": 2.49}, "bound to a vacancy on the Si site": {"r²SCAN": 0.0, "PBEsol": 0.0, "RPBE": 0.0}}}, "series": ["The resistivity of Cl between the sites in conductors for wiring", "The resistivity of foreign atoms between the sites of ScSi", "The resistivity of Cl in place of an atom in conductors for wiring", "The resistivity of foreign atoms on the Sc site of ScSi", "The resistivity of foreign atoms on the Si site of ScSi"], "structures, in r²SCAN": {"crystal": {"primitive vectors, Å": [[0.0, 0.0, -3.6655], [-3.9902, 0.0, 0.0], [-1.9951, 4.9464, 0.0]], "atoms, Å": ["Sc -1.9951 3.5712 -2.7491", "Sc -3.9902 1.3752 -0.9164", "Si -1.9951 0.7974 -2.7491", "Si -3.9902 4.149 -0.9164"], "supercell, in primitive vectors": [[0, -4, 0], [3, 1, 2], [-3, 1, 2]]}, "Cl between the sites": {"place in the crystal, Å": [-1.995, 2.307, -0.916], "nearest atoms, from there": ["Cl 0 0 0", "Sc 0 1.379 -1.934", "Sc 0 1.379 1.934", "Sc 2.177 -0.96 0", "Sc -2.177 -0.96 0", "Si 0 -1.688 -1.969", "Si 0 -1.688 1.969", "Si 2.102 1.976 0", "Si -2.102 1.976 0", "Si 0 -3.168 0", "Sc 0 4.031 0", "Sc 1.995 -0.937 -3.667", "Sc -1.995 -0.937 -3.667", "Sc 1.995 -0.937 3.667", "Sc -1.995 -0.937 3.667", "Si 2.014 3.488 1.857", "Si -2.014 3.488 1.857", "Si 2.014 3.488 -1.857", "Si -2.014 3.488 -1.857", "Sc -3.999 1.265 -1.833", "Sc 3.999 1.265 -1.833", "Sc -3.999 1.265 1.833", "Sc 3.999 1.265 1.833"]}, "Cl bound to a vacancy on the Sc site": {"place in the crystal, Å": [-1.995, 3.571, -2.749], "nearest atoms, from there": ["Cl 0 -1.077 0", "Si 1.986 0.629 -1.851", "Si -1.986 0.629 -1.851", "Si 1.986 0.629 1.851", "Si -1.986 0.629 1.851", "Si 1.998 2.146 0", "Si -1.998 2.146 0", "Sc 0 2.718 1.834", "Sc 0 2.718 -1.834", "Si 0 -3.309 0", "Sc 1.943 -2.194 -1.805", "Sc -1.943 -2.194 -1.805", "Sc 1.943 -2.194 1.805", "Sc -1.943 -2.194 1.805", "Sc 0 0.025 -3.712", "Sc 0 0.025 3.712", "Sc -4.02 0.018 0", "Sc 4.02 0.018 0", "Si 0 -2.748 -3.676", "Si 0 -2.748 3.676", "Si 2.012 2.185 3.676", "Si -2.012 2.185 3.676", "Si 2.012 2.185 -3.676", "Si -2.012 2.185 -3.676", "Si -3.963 -2.751 0", "Si 3.963 -2.751 0"]}, "Cl bound to a vacancy on the Si site": {"place in the crystal, Å": [-1.995, 0.797, -2.749], "nearest atoms, from there": ["Cl 0 0.739 0", "Si 0 -1.678 1.87", "Si 0 -1.678 -1.87", "Sc 1.929 0.579 -1.827", "Sc -1.929 0.579 -1.827", "Sc 1.929 0.579 1.827", "Sc -1.929 0.579 1.827", "Sc 1.976 -2.227 0", "Sc -1.976 -2.227 0", "Sc 0 3.082 0", "Si 0 -0.033 -3.673", "Si 0 -0.033 3.673", "Si -3.919 0.001 0", "Si 3.919 0.001 0", "Si 1.993 3.377 -1.837", "Si -1.993 3.377 -1.837", "Si 1.993 3.377 1.837", "Si -1.993 3.377 1.837", "Sc 0 2.779 -3.686", "Sc 0 2.779 3.686", "Si -3.968 -1.601 1.834", "Si 3.968 -1.601 1.834", "Si -3.968 -1.601 -1.834", "Si 3.968 -1.601 -1.834"]}}, "run_times": ["r²SCAN relaxation of the perfect crystal in our DFT code (4 atoms): 29 s on 8 vCPUs (AMD EPYC).", "r²SCAN relaxations from several starts, without symmetry, in our DFT code, 3 runs (64 to 65 atoms): 940 to 2,141 s each on 16 vCPUs (AMD EPYC 9755, Intel Xeon).", "r²SCAN search for lower electronic states in our DFT code, 3 runs (64 to 65 atoms): 434 to 1,021 s each on 16 vCPUs (Intel Xeon, Intel Xeon 6975P-C).", "PBEsol stresses of the perfect crystal, for its volume, in our DFT code (4 atoms): 46 s on 8 vCPUs (AMD EPYC).", "PBEsol search for lower electronic states in our DFT code, 3 runs (64 to 65 atoms): 157 to 430 s each on 16 vCPUs (AMD EPYC, Intel Xeon, Intel Xeon Platinum 8259CL).", "RPBE stresses of the perfect crystal, for its volume, in our DFT code (4 atoms): 41 s on 8 vCPUs (AMD EPYC).", "RPBE search for lower electronic states in our DFT code, 3 runs (64 to 65 atoms): 244 to 527 s each on 16 vCPUs (Intel Xeon, Intel Xeon 6975P-C).", "r²SCAN relaxation in our DFT code, 3 runs (192 to 193 atoms): 231 to 602 s each on 16 vCPUs (AMD EPYC, Intel Xeon).", "r²SCAN residual resistivity in our DFT code, 8 runs (64 to 193 atoms): 82 to 680 s each on 16 vCPUs (AMD EPYC, Intel Xeon, Intel Xeon 6975P-C, Intel Xeon Platinum 8488C).", "PBEsol residual resistivity in our DFT code, 3 runs (192 to 193 atoms): 391 to 586 s each on 16 vCPUs (Intel Xeon, Intel Xeon 6975P-C).", "RPBE residual resistivity in our DFT code, 3 runs (192 to 193 atoms): 411 to 1,118 s each on 16 vCPUs (Intel Xeon).", "LAK stresses of the perfect crystal, for its volume, in our DFT code (4 atoms): 47 s on 8 vCPUs (AMD EPYC).", "LAK residual resistivity in our DFT code, 3 runs (192 to 193 atoms): 338 to 470 s each on 16 vCPUs (AMD EPYC, Intel Xeon).", "r²SCAN single point on the perfect supercell in our DFT code, 2 runs (64 to 192 atoms): 16 to 95 s each on 16 vCPUs (AMD EPYC, Intel Xeon).", "PBEsol single point on the perfect supercell in our DFT code (192 atoms): 55 s on 16 vCPUs (Intel Xeon 6975P-C).", "RPBE single point on the perfect supercell in our DFT code (192 atoms): 65 s on 16 vCPUs (Intel Xeon 6975P-C).", "r²SCAN stresses of the perfect crystal, for its volume, in our DFT code (4 atoms): 31 s on 8 vCPUs (AMD EPYC)."]}